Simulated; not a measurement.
{"formula": "C12H5CrF10O2P", "space_group": "P-1", "property": "orbital make-up of the electronic states", "method": {"name": "r²SCAN+rVV10, with Löwdin's projections of the states", "program": "our DFT code", "known_error": "In our tests on 61 crystals, our DFT code and VASP agreed within 0.05 eV on a centre and 1 point on a share nine times in ten, but another choice of orbitals often changes a share by 10 to 60% of itself, and typically moves a centre by 0.1 eV, or by 0.3 for an early metal's d and 0.7 for a metal's p."}, "notes": ["Our DFT code projects the states on free atoms' orbitals, made orthogonal by Löwdin's method, and our own script averages over energy, so counts and shares are approximate.", "A shell's centre is the mean energy of the middle 80% of its filled states, over all its element's atoms, and its marks are the means around their 10% and 90% points. Its count includes its share of the bonds, so a formally empty shell has one too.", "Energies are from the valence-band top, and states are counted down to −12 eV. A shell may have gaps between its marks, so its centre is a mean and needn't be a level. Weight in a distant band can pull a mark far out, and the centre too.", "The shares of the highest filled and the lowest empty state are means over any states that are degenerate with them. Those within 0.3 eV can differ, since a flatter band nearby can outweigh that state.", "The rest of the states lies in shells that aren't named, such as most elements' outer s, or in no orbital, as between the atoms. Most metals' empty p shells aren't projected on, so their neighbours' counts and shares take in part of that weight.", "The remaining notes are on the crystal's structure and ground state.", "In a crystal of molecules, the gap in r²SCAN+rVV10 was typically 35 to 45% narrower than by G₀W₀ in our tests."], "caution": "Some of these results are doubtful; see the notes after them.", "values": {"filled_shells": {"Cr 3d": {"electrons_per_atom": 5.3, "centre_eV": -1.18, "lower_mark_eV": -5.7, "upper_mark_eV": 0.0}, "H 1s": {"electrons_per_atom": 0.7, "centre_eV": -6.85, "lower_mark_eV": -10.8, "upper_mark_eV": -4.1}, "C 2p": {"electrons_per_atom": 2.3, "centre_eV": -6.42, "lower_mark_eV": -10.9, "upper_mark_eV": -2.7}, "P 3p": {"electrons_per_atom": 2.7, "centre_eV": -4.89, "lower_mark_eV": -9.2, "upper_mark_eV": -2.7}, "O 2p": {"electrons_per_atom": 4.5, "centre_eV": -5.97, "lower_mark_eV": -8.8, "upper_mark_eV": -2.7}, "F 2p": {"electrons_per_atom": 5.0, "centre_eV": -7.08, "lower_mark_eV": -10.6, "upper_mark_eV": -5.2}}, "shares_within_0.3_eV_of_the_valence_band_top_percent": {"Cr 3d": 61, "C 2p": 20, "O 2p": 12, "P 3p": 2, "F 2p": 1, "the rest": 4}, "shares_within_0.3_eV_of_the_conduction_band_bottom_percent": {"C 2p": 66, "Cr 3d": 12, "P 3p": 7, "O 2p": 3, "F 2p": 2, "the rest": 10}, "shares_of_the_highest_filled_state_percent": {"Cr 3d": 61, "C 2p": 22, "O 2p": 10, "P 3p": 2, "F 2p": 1, "the rest": 4}, "shares_of_the_lowest_empty_state_percent": {"C 2p": 66, "Cr 3d": 14, "P 3p": 7, "O 2p": 2, "F 2p": 1, "the rest": 10}}, "structure": {"cell": {"a": 7.853, "b": 9.57, "c": 10.293, "alpha": 75.16, "beta": 71.12, "gamma": 73.09}, "sites": [["Cr", "2i", 0.0524, 0.4825, 0.2724], ["H", "2i", 0.0608, 0.8002, 0.5842], ["H", "2i", 0.0914, 0.2097, 0.1667], ["H", "2i", 0.3125, 0.4398, 0.445], ["H", "2i", 0.3515, 0.335, 0.053], ["H", "2i", 0.4668, 0.4453, 0.1952], ["C", "2i", 0.0565, 0.2501, 0.3715], ["C", "2i", 0.0782, 0.5901, 0.0967], ["C", "2i", 0.1172, 0.3132, 0.4541], ["C", "2i", 0.1444, 0.254, 0.2282], ["C", "2i", 0.1619, 0.7996, 0.3186], ["C", "2i", 0.1898, 0.5025, 0.7111], ["C", "2i", 0.2241, 0.1602, 0.7025], ["C", "2i", 0.2653, 0.3871, 0.3861], ["C", "2i", 0.2781, -0.0035, 0.682], ["C", "2i", 0.2693, 0.8384, 0.1638], ["C", "2i", 0.29, 0.3264, 0.1642], ["C", "2i", 0.3542, 0.3897, 0.2436], ["P", "2i", 0.0236, 0.311, 0.6421], ["O", "2i", 0.1053, 0.6508, 0.9815], ["O", "2i", 0.3423, 0.4997, 0.7008], ["F", "2i", 0.0942, 0.9306, 0.3662], ["F", "2i", 0.1568, 0.9197, 0.7697], ["F", "2i", 0.153, 0.9072, 0.0853], ["F", "2i", 0.2016, 0.1547, 0.8396], ["F", "2i", 0.2925, 0.9876, 0.5513], ["F", "2i", 0.289, 0.7148, 0.3873], ["F", "2i", 0.3772, 0.2141, 0.6299], ["F", "2i", 0.378, 0.9279, 0.1522], ["F", "2i", 0.3761, 0.7162, 0.1151], ["F", "2i", 0.4423, 0.9324, 0.7079]], "relaxed_in": "r²SCAN+rVV10", "starting_structure": "a measured one from the Crystallography Open Database"}, "ground_state": {"method": "r²SCAN+rVV10", "program": "our DFT code", "energy_above_hull_meV_per_atom": 534, "magnetic_order": "none"}, "notes_on_the_results": {"notes": ["What a shell has below the lowest energy that is counted, as in the 2s bands of N, O and F, is left out, so its count can be short. That limit may run through a band here, so the marks and centres of H 1s, C 2p and F 2p may depend on it.", "The remaining notes are on the crystal's structure and ground state.", "Its volume ends 5% smaller than in the measured structure from which it began. The calculation leaves out thermal and zero-point expansion."]}, "run_times": {"this_property": ["Our DFT code, r²SCAN+rVV10 single point with density of states (62 atoms, 36 k-points, 288-point k-mesh for the density of states): 4.2 min on 16 vCPUs (Intel Xeon)."]}}